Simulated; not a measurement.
{"material": "amorphous SiO₂/largely crystalline HfO₂ with an oxide layer of 75% P and 25% Li", "family": "dipole layers between amorphous silica and largely crystalline hafnia", "design": {"dopant": "Li", "codopant": "P", "share": 75}, "added_cations_1e14_per_cm2": {"Li": 1.81, "P": 5.44}, "method": "Learned potentials made this structure. NEP89 quenched the two films, and PET-MAD relaxed them, and then, with every mass set to 25 u, melted the middle of the stack at 5000 K, held it at 3200 K for 4.5 ps, cooled it to 1400 K in 9 ps and then to 100 K, and relaxed it. r²SCAN at 500 eV (PAW, Γ point, dipole correction) then relaxed it for up to 12 steps, towards 0.12 eV/Å. Atoms tagged 0 stayed where the potentials put them, and those tagged 2 moved as one body. The undoped stacks' and crystalline oxides' values were calculated beforehand in the DFT code, with the same PAW files. A threshold shift is the vacuum step of a blank, which is the same stack with a layer of HfO₂, less this stack's. In trials with P alone, no chain of bonds joined the silica to the hafnia in 3 of 16 cells. The shift of such a cell is that of two separate faces with the oxide between them, and not of a bonded gate stack.", "check_against_measurements": "This method missed its check: for six elements, differences between mean shifts were 0.32 V off, where 0.25 was allowed and predicting no change gives 0.44. That supports a large change's direction, and not its size. The other quantities are unchecked. No measured shift was compared for Li. No measured shift was compared for P.", "limits": "There is no silicon channel, gate metal or fixed charge, and the layer was put at the interface by hand. The potentials have no explicit long-range electrostatics. PET-MAD's energies favour large dipoles more than r²SCAN's do, so it probably exaggerates differences between layers. The slab's free faces can set its gap. The melt's height is fixed by an assumed volume for each oxide, which the added thickness mostly repeats.", "note": "This is one small glass. Its step scatters from glass to glass by 0.6 to 1.2 V, depending on the layer, so only the mean of many is a prediction. A state's shares are as the DFT code divides it among the atoms, and another division would give other shares.", "zero_of_the_shifts": "The blank only adds HfO₂ to HfO₂, which should shift nothing, yet its vacuum step lies 0.26 ± 0.05 V from that of the stack with no layer, for an unknown cause. So the zero of these shifts is unsure by about that much, and those from the blank were mostly more negative than the measured ones.", "threshold_shift_of_all_cells_V": {"mean": -0.681, "standard_error": 0.123, "cells": 127, "mean_from_the_stack_with_no_layer": -0.417}, "r2SCAN": {"vacuum_step_hafnia_less_silica_eV": -0.95, "slab_gap_eV": 3.837, "highest_filled_state_shares": {"O": 0.93, "Si": 0.05, "Hf": 0.0, "P": 0.0, "Li": 0.01}, "lowest_empty_state_shares": {"O": 0.38, "Si": 0.0, "Hf": 0.62, "P": 0.0, "Li": 0.0}, "threshold_shift_V": -0.346, "largest_force_left_eV_per_angstrom": 0.088, "dopants": {"Li": {"effective_coordination_number": 2.42, "oxygen_bond_angstrom": 1.893, "share_of_its_oxygens_on_Si": 0.33, "share_of_its_oxygens_on_Hf": 0.33}, "P": {"effective_coordination_number": 3.92, "oxygen_bond_angstrom": 1.535, "share_of_its_oxygens_on_Si": 0.18, "share_of_its_oxygens_on_Hf": 0.64}}, "Si_O_Si_bridges": 45, "oxygens_on_one_Si": 6, "O_O_bonds": 0}, "structure_from_the_learned_potentials": {"cell_angstrom": [10.5, 10.5, 30.0], "elements": "O O Si O O O O Si O O O Si O O O Si O Si Si O O O O O O O Si O Si Si O O O Si O O Si O Si O Si O O O O Si O O Si O Si O O O O Si O O Si O O Si Si O O Si Si O Si Si O O O O Hf O O O O O O O O O Hf Hf O Hf Hf O O Hf O Hf O O O Hf O Hf Hf O O O O O O Hf Hf O O O Hf Hf O O Hf O Hf O O Hf O O O Hf O O O O Hf Hf O Hf O O O Hf O O O O Hf Hf O O O O O O O P P P O O P O O O Li O O O P Li O P", "tags": "100010011000011001001011001001101010111110011001111100111000010011110011221211122212221211122112112121212221221112121211222212211112221121112121111111111111111111111111", "positions_angstrom": [[6.42, 9.16, 10.104], [10.329, 9.98, 5.693], [3.38, 1.358, 6.396], [6.757, 5.049, 8.59], [0.801, 9.35, 10.15], [6.169, 8.656, 5.893], [4.841, 9.188, 8.075], [3.903, 9.064, 12.187], [5.418, 5.09, 13.0], [3.032, 5.545, 5.468], [8.821, 7.913, 5.769], [7.364, 7.682, 6.436], [7.902, 3.769, 6.621], [8.407, 7.659, 10.659], [3.004, 2.035, 10.583], [0.332, 0.782, 6.511], [10.494, 8.426, 7.801], [4.133, 2.104, 9.405], [10.331, 9.633, 8.89], [9.469, 2.91, 8.617], [9.205, 4.443, 10.947], [4.723, 3.605, 9.217], [3.004, 5.821, 11.997], [5.258, 0.951, 9.686], [10.488, 4.592, 6.913], [1.016, 7.548, 5.502], [10.169, 3.624, 9.916], [3.54, 8.05, 6.13], [9.413, 3.357, 7.056], [4.528, 6.128, 12.028], [10.477, 4.383, 13.251], [0.295, 0.471, 8.115], [0.385, 2.474, 10.779], [10.304, 8.426, 6.171], [4.779, 7.735, 12.508], [1.853, 0.997, 6.075], [1.038, 9.466, 11.745], [5.274, 5.951, 10.548], [5.06, 0.978, 14.03], [7.831, 3.953, 13.207], [1.713, 1.994, 11.548], [9.912, 2.078, 6.189], [6.963, 6.157, 6.132], [6.46, 3.67, 11.057], [0.799, 4.669, 9.382], [3.625, 4.202, 6.234], [1.872, 6.428, 7.633], [2.304, 8.677, 12.419], [7.744, 8.551, 9.461], [3.911, 9.414, 10.596], [5.83, 4.598, 9.861], [1.314, 0.519, 12.108], [3.558, 1.579, 8.003], [3.666, 2.724, 5.544], [5.59, 2.367, 13.294], [5.069, 9.836, 9.551], [4.266, 10.428, 13.027], [4.324, 0.111, 5.929], [2.386, 6.914, 6.149], [5.187, 4.408, 6.601], [7.48, 7.823, 8.036], [8.867, 7.875, 12.19], [4.714, 9.126, 6.474], [2.556, 3.998, 7.457], [10.28, 8.649, 12.399], [9.062, 4.774, 12.532], [6.266, 3.743, 12.683], [2.019, 3.003, 12.819], [6.7, 4.818, 6.978], [1.29, 4.928, 7.869], [8.924, 6.382, 12.804], [8.782, 9.786, 9.284], [6.393, 5.674, 24.468], [1.143, 8.428, 22.707], [6.445, 2.989, 18.998], [1.135, 5.701, 22.516], [4.4, 5.517, 16.405], [0.082, 9.132, 15.802], [9.199, 6.032, 18.346], [4.647, 8.43, 22.696], [4.645, 0.455, 22.511], [6.393, 0.424, 24.463], [6.311, 1.881, 20.648], [2.89, 5.676, 24.462], [9.896, 9.548, 23.005], [8.141, 1.711, 24.1], [3.354, 3.406, 17.015], [8.142, 6.96, 24.098], [1.404, 0.863, 20.373], [6.341, 4.686, 20.769], [1.298, 1.407, 18.356], [4.643, 1.713, 24.094], [4.642, 3.179, 22.705], [4.609, 0.54, 20.264], [7.999, 7.333, 20.137], [9.893, 8.113, 24.532], [2.936, 4.438, 20.836], [7.965, 0.591, 20.47], [6.391, 8.116, 24.519], [4.476, 5.766, 20.387], [4.643, 6.965, 24.089], [9.616, 9.694, 20.639], [6.391, 2.865, 24.529], [1.249, 8.762, 17.959], [1.139, 3.176, 22.705], [9.89, 5.671, 24.468], [8.149, 8.425, 22.707], [2.363, 5.8, 16.481], [9.888, 4.295, 22.998], [9.889, 2.863, 24.525], [6.399, 9.862, 20.768], [2.391, 6.161, 18.424], [8.219, 5.402, 20.366], [2.889, 4.296, 22.998], [8.276, 3.731, 19.201], [2.896, 8.115, 24.519], [2.868, 8.172, 19.38], [9.896, 0.423, 24.477], [9.791, 2.303, 18.357], [4.897, 1.653, 18.513], [2.89, 2.864, 24.525], [2.896, 9.548, 22.994], [8.148, 0.449, 22.52], [4.644, 5.7, 22.512], [4.686, 7.42, 19.319], [1.141, 1.712, 24.097], [2.897, 0.424, 24.461], [3.628, 10.092, 18.575], [2.865, 6.914, 20.946], [2.726, 9.7, 20.831], [3.334, 1.195, 17.272], [6.393, 4.297, 22.999], [8.139, 3.172, 22.705], [1.14, 6.962, 24.096], [9.999, 1.745, 20.278], [3.043, 1.772, 20.613], [8.14, 5.7, 22.516], [1.327, 5.532, 20.338], [0.656, 7.403, 20.02], [2.178, 7.736, 15.849], [1.138, 0.453, 22.516], [10.005, 4.761, 20.952], [6.399, 9.548, 22.994], [9.528, 8.163, 19.347], [4.364, 1.188, 15.455], [0.755, 2.708, 14.971], [2.035, 4.867, 14.563], [0.452, 4.236, 18.559], [6.45, 0.069, 14.234], [0.318, 5.752, 16.497], [7.926, 1.368, 18.596], [9.342, 9.902, 16.431], [7.876, 10.117, 13.971], [4.683, 4.214, 17.164], [4.89, 4.513, 18.705], [8.233, 9.487, 15.409], [1.216, 3.71, 13.979], [8.925, 9.244, 17.709], [2.285, 10.234, 16.145], [9.592, 0.88, 16.538], [9.536, 2.032, 14.919], [8.844, 0.678, 13.637], [5.979, 3.488, 16.866], [7.821, 8.862, 13.044], [10.01, 4.986, 17.538], [1.909, 6.662, 13.051], [9.285, 3.812, 16.873], [1.539, 8.988, 16.483]]}, "structure_after_r2SCAN": {"cell_angstrom": [10.5, 10.5, 30.0], "elements": "O O Si O O O O Si O O O Si O O O Si O Si Si O O O O O O O Si O Si Si O O O Si O O Si O Si O Si O O O O Si O O Si O Si O O O O Si O O Si O O Si Si O O Si Si O Si Si O O O O Hf O O O O O O O O O Hf Hf O Hf Hf O O Hf O Hf O O O Hf O Hf Hf O O O O O O Hf Hf O O O Hf Hf O O Hf O Hf O O Hf O O O Hf O O O O Hf Hf O Hf O O O Hf O O O O Hf Hf O O O O O O O P P P O O P O O O Li O O O P Li O P", "tags": "100010011000011001001011001001101010111110011001111100111000010011110011221211122212221211122112112121212221221112121211222212211112221121112121111111111111111111111111", "positions_angstrom": [[6.449, 9.114, 10.114], [10.329, 9.98, 5.693], [3.38, 1.358, 6.396], [6.757, 5.049, 8.59], [0.835, 9.303, 10.109], [6.169, 8.656, 5.893], [4.841, 9.188, 8.075], [3.961, 8.985, 12.121], [5.432, 5.014, 12.962], [3.032, 5.545, 5.468], [8.821, 7.913, 5.769], [7.364, 7.682, 6.436], [7.902, 3.769, 6.621], [8.476, 7.539, 10.562], [3.054, 1.9, 10.522], [0.332, 0.782, 6.511], [10.494, 8.426, 7.801], [4.19, 2.073, 9.382], [10.331, 9.633, 8.89], [9.469, 2.91, 8.617], [9.263, 4.347, 10.958], [4.723, 3.605, 9.217], [3.021, 5.812, 11.996], [5.321, 0.921, 9.645], [10.488, 4.592, 6.913], [1.016, 7.548, 5.502], [10.212, 3.567, 9.903], [3.54, 8.05, 6.13], [9.413, 3.357, 7.056], [4.55, 6.076, 12.014], [10.51, 4.24, 13.261], [0.295, 0.471, 8.115], [0.415, 2.334, 10.651], [10.304, 8.426, 6.171], [4.834, 7.672, 12.488], [1.853, 0.997, 6.075], [1.089, 9.369, 11.702], [5.287, 5.925, 10.536], [5.179, 0.861, 13.905], [7.856, 3.895, 13.191], [1.734, 1.856, 11.424], [9.912, 2.078, 6.189], [6.963, 6.157, 6.132], [6.5, 3.64, 11.02], [0.824, 4.635, 9.381], [3.625, 4.202, 6.234], [1.872, 6.428, 7.633], [2.367, 8.618, 12.386], [7.772, 8.515, 9.462], [3.932, 9.335, 10.533], [5.847, 4.581, 9.856], [1.336, 0.424, 12.065], [3.558, 1.579, 8.003], [3.666, 2.724, 5.544], [5.657, 2.286, 13.218], [5.112, 9.805, 9.544], [4.391, 10.361, 12.876], [4.324, 0.111, 5.929], [2.386, 6.914, 6.149], [5.187, 4.408, 6.601], [7.48, 7.823, 8.036], [8.936, 7.756, 12.093], [4.714, 9.126, 6.474], [2.556, 3.998, 7.457], [10.35, 8.512, 12.333], [9.116, 4.678, 12.536], [6.306, 3.685, 12.648], [2.054, 2.92, 12.608], [6.7, 4.818, 6.978], [1.29, 4.928, 7.869], [8.978, 6.293, 12.769], [8.792, 9.77, 9.317], [6.563, 5.129, 24.15], [1.313, 7.883, 22.389], [6.598, 2.51, 18.725], [1.305, 5.156, 22.198], [4.641, 5.104, 16.116], [0.252, 8.746, 15.486], [9.357, 5.548, 18.028], [4.817, 7.885, 22.377], [4.816, -0.09, 22.192], [6.563, -0.121, 24.145], [6.505, 1.375, 20.364], [3.061, 5.131, 24.143], [10.066, 9.003, 22.686], [8.311, 1.166, 23.782], [3.487, 3.068, 16.773], [8.312, 6.415, 23.779], [1.555, 0.325, 20.09], [6.516, 4.169, 20.45], [1.476, 0.973, 18.087], [4.813, 1.168, 23.776], [4.812, 2.634, 22.387], [4.78, 0.052, 19.984], [8.2, 6.844, 19.838], [10.063, 7.568, 24.214], [3.114, 3.937, 20.502], [8.131, 0.069, 20.153], [6.561, 7.571, 24.201], [4.645, 5.284, 20.086], [4.813, 6.42, 23.771], [9.814, 9.178, 20.316], [6.561, 2.32, 24.21], [1.44, 8.284, 17.624], [1.309, 2.631, 22.386], [10.06, 5.126, 24.15], [8.319, 7.88, 22.389], [2.608, 5.406, 16.229], [10.058, 3.75, 22.679], [10.06, 2.318, 24.207], [6.559, 9.348, 20.444], [2.597, 5.69, 18.162], [8.396, 4.912, 20.055], [3.059, 3.751, 22.679], [8.441, 3.252, 18.878], [3.066, 7.57, 24.2], [3.048, 7.683, 19.086], [10.066, -0.122, 24.158], [9.941, 1.853, 18.099], [5.009, 1.237, 18.281], [3.06, 2.32, 24.206], [3.066, 9.003, 22.675], [8.318, -0.096, 22.201], [4.814, 5.155, 22.194], [4.86, 6.95, 19.017], [1.311, 1.167, 23.778], [3.067, -0.121, 24.143], [3.776, 9.638, 18.302], [3.037, 6.421, 20.653], [2.898, 9.178, 20.538], [3.42, 0.801, 17.075], [6.563, 3.752, 22.681], [8.309, 2.627, 22.386], [1.31, 6.417, 23.778], [10.149, 1.228, 19.989], [3.181, 1.24, 20.36], [8.31, 5.154, 22.197], [1.498, 5.034, 20.039], [0.829, 6.893, 19.678], [2.339, 7.331, 15.479], [1.308, -0.092, 22.197], [10.17, 4.246, 20.633], [6.569, 9.003, 22.676], [9.711, 7.657, 19.01], [4.448, 0.962, 15.306], [0.906, 2.433, 14.775], [2.208, 4.594, 14.374], [0.63, 3.773, 18.269], [6.58, -0.023, 14.127], [0.543, 5.316, 16.25], [8.081, 0.895, 18.296], [9.54, 9.529, 16.159], [7.982, 10.008, 13.794], [4.869, 3.785, 16.867], [5.115, 4.085, 18.396], [8.391, 9.237, 15.144], [1.295, 3.505, 13.834], [9.133, 8.82, 17.414], [2.46, 9.829, 15.854], [9.835, 0.493, 16.301], [9.637, 1.874, 14.851], [8.95, 0.572, 13.482], [6.127, 3.008, 16.555], [7.863, 8.804, 12.81], [10.206, 4.522, 17.236], [2.018, 6.68, 13.141], [9.479, 3.36, 16.554], [1.716, 8.573, 16.155]]}, "run_times": ["melt and quench of 2 cells with the learned potential PET-MAD, 64 runs (168 atoms): 2,181 to 4,657 s each on 4 vCPUs (AMD EPYC, Intel Xeon).", "r²SCAN relaxation, 128 runs (168 atoms): 106 to 568 s each on 16 vCPUs (AMD EPYC, Intel Xeon).", "HSE06 single point, 4 runs (168 atoms): 390 to 736 s each on 16 vCPUs (AMD EPYC, Intel Xeon)."]}